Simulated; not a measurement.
{"formula": "Sr2IrPdGa4", "space_group": "Amm2", "property": "relaxed structure and formation energy", "method": {"name": "r²SCAN", "program": "dft", "known_error": "On alloys and other crystals with few anions or none in our tests, it missed measured formation enthalpies by 0.05 eV per atom and volumes by 1.5% on average. Its competing phases and elements may have used any of our builds. Put on one zero, their energies agreed within 0.13 meV per atom in nine of ten, but about one magnetic run in fifty ended in another state."}, "notes": ["A learned potential took the relaxation's first steps, and DFT finished it. No distortion of lower symmetry was looked for, except any that an order of spins or orbitals brings, so the crystal may be unstable against one.", "The values with spin–orbit coupling rest on a further run, with no atom moved. All the others leave it out.", "The hull is built from a list of measured and predicted phases of these elements, in the same method. Most of those were relaxed by a learned potential and then loosely by DFT, which in a few left the potential's cell as it was.", "In our tests the cohesive energies of 22 transition metals missed by 0.4 eV per atom on average, and a compound carries its elements' errors in proportion.", "The states at the Fermi level are averaged over about 0.1 eV.", "A label such as Sr1 counts that element's sites, in the structure's order.", "Our list of phases has no other structure of this formula, so none was compared."], "structure": {"cell": {"a": 7.347, "b": 4.187, "c": 11.235}, "sites": [["Sr", "2a", 0, 0, 0], ["Sr", "2b", 0.5, 0, 0.1069], ["Ir", "2a", 0, 0, 0.2714], ["Pd", "2b", 0.5, 0, 0.8349], ["Ga", "4c", 0.1882, 0, 0.7268], ["Ga", "4c", 0.3039, 0, 0.3817]], "relaxed_in": "r²SCAN", "before_relaxation": {"source": "a calculated one from the Open Quantum Materials Database", "space_group": "Amm2", "cell": {"a": 7.477, "b": 4.203, "c": 11.24}, "sites": [["Sr", "2a", 0, 0, 0], ["Sr", "2b", 0.5, 0, 0.1067], ["Ir", "2a", 0, 0, 0.2726], ["Pd", "2b", 0.5, 0, 0.8336], ["Ga", "4c", 0.1891, 0, 0.725], ["Ga", "4c", 0.3028, 0, 0.3841]]}}, "values": {"formation_energy_eV_per_atom": -0.64, "energy_above_hull_meV_per_atom": 37, "cohesive_energy_eV_per_atom": 3.91, "band_gap_eV": 0.0, "states_at_fermi_level_per_eV_per_atom": 0.47, "unenhanced_sommerfeld_coefficient_mJ_per_K2_per_mol_of_atoms": 1.1, "density_g_per_cm3": 7.23, "volume_Å3_per_atom": 21.6, "magnetic_order": "none", "formation_energy_with_spin_orbit_eV_per_atom": -0.635, "band_gap_with_spin_orbit_eV": 0.0, "states_at_fermi_level_with_spin_orbit_per_eV_per_atom": 0.47, "dimensions_of_bonding": 3, "is_polar": true, "nearest_neighbours_Å": {"Ir–Ga": 2.55, "Pd–Ga": 2.59, "Sr–Ir": 3.05, "Sr–Pd": 3.06}, "neighbours": {"Sr1": "3 Ir (1 at 3.05 and 2 at 3.31 Å), 10 Ga (4 at 3.34, 2 at 3.37 and 4 at 3.58 Å) and 2 Sr at 3.86 Å", "Sr2": "3 Pd (1 at 3.06 and 2 at 3.31 Å), 10 Ga (4 at 3.38, 2 at 3.41 and 4 at 3.59 Å) and 2 Sr at 3.86 Å", "Ir": "6 Ga (2 at 2.55 and 4 at 2.56 Å) and 3 Sr (1 at 3.05 and 2 at 3.31 Å)", "Pd": "6 Ga at 2.59 Å and 3 Sr (1 at 3.06 and 2 at 3.31 Å)", "Ga1": "2 Ir at 2.56 Å, 1 Pd at 2.59 Å, 3 Ga (1 at 2.76 and 2 at 2.85 Å) and 5 Sr (1 at 3.37, 2 at 3.38 and 2 at 3.58 Å)", "Ga2": "1 Ir at 2.55 Å, 2 Pd at 2.59 Å, 3 Ga (2 at 2.85 and 1 at 2.88 Å) and 5 Sr (2 at 3.34, 1 at 3.41 and 2 at 3.59 Å)"}, "lowest_mixture_of_other_formulas": [{"formula": "SrGa2", "space_group": "P6/mmm", "share_of_atoms": 0.438, "formation_energy_eV_per_atom": -0.602, "structure_is_from": "the Materials Project"}, {"formula": "SrIr2Ga2", "space_group": "Fddd", "share_of_atoms": 0.312, "formation_energy_eV_per_atom": -0.674, "structure_is_by_analogy": true}, {"formula": "SrPd3Ga2", "space_group": "P6/mmm", "share_of_atoms": 0.25, "formation_energy_eV_per_atom": -0.812, "structure_is_from": "OQMD"}], "energy_above_that_mixture_meV_per_atom": 37}, "notes_on_the_results": {"notes": ["The formation energy is relative to fcc Sr (ferromagnetic in r²SCAN, unlike the real metal; the moments lower that metal by about 8 meV per Sr atom), fcc Ir, fcc Pd (ferromagnetic in r²SCAN, unlike the real metal; the moments lower that metal by about 10 meV per Pd atom) and α-Ga.", "No moments survive from a start with parallel spins."]}, "run_times": {"relaxation_and_ground_state": ["The learned potential PET-MAD, first guess at the structure, which DFT may not use (8 atoms): 8 s on 4 vCPUs (Intel Xeon).", "r²SCAN single point, 4 runs (8 atoms): from 12 s (48 k-points, spin-polarised) to 37 s (540 k-points) on 4 vCPUs (AMD EPYC), summing to 84 s.", "r²SCAN relaxation, 2 runs (8 atoms, 5 steps): 11 s (540 k-points) and 17 s (240 k-points) on 16 vCPUs (AMD EPYC).", "r²SCAN single point with band energies (8 atoms, 300 k-points, bands at 244 k-points): 17 s on 16 vCPUs (AMD EPYC).", "r²SCAN single point with density of states (8 atoms, 108 k-points, 864-point k-mesh for the density of states): 38 s on 4 vCPUs (AMD EPYC).", "r²SCAN+SOC single point with density of states (8 atoms, 108 k-points, 864-point k-mesh for the density of states): 34 s on 16 vCPUs (AMD EPYC).", "Together these used 30 vCPU-minutes."]}}